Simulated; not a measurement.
{"material": "amorphous As₁₅Te₃₃S₂₆Se₂₆", "nominal_atomic_percent": {"As": 15.0, "S": 26.0, "Se": 26.0, "Te": 33.0}, "how_its_cells_were_made": "A learned potential (a NEP) cooled 6 melts of about 100 atoms (starting temperature 1200 K) at 0.7 K/ps, under 0.3 GPa, and another, PET-MAD, annealed them. VASP, in r²SCAN+rVV10 without spin, then relaxed each glass's atoms and volume at 0 K. The melts were cooled under a load, which was chosen to bring six trial glasses near their measured densities. So fast a quench leaves more disorder than a real glass has, and the composition may really crystallise or unmix.", "cell": "Number 4 of 6. One cell's values scatter about the glass's.", "atoms_in_the_cell": {"As": 16, "S": 26, "Se": 26, "Te": 33}, "structure": {"method": "A learned potential's quench, last relaxed in r²SCAN+rVV10 by our DFT code.", "cubic_cell_side_angstrom": 14.596, "positions_angstrom": {"As": [[9.66, 9.95, 5.55], [7.25, 0.88, 0.65], [10.67, 8.83, 2.66], [7.21, 2.22, 11.86], [10.91, 13.63, 0.09], [14.25, 8.95, 8.64], [6.92, 9.13, 7.64], [3.4, 4.5, 10.75], [10.41, 5.29, 3.09], [0.52, 13.55, 5.12], [5.79, 10.45, 4.76], [3.52, 13.39, 3.63], [3.61, 13.93, 10.56], [7.01, 5.64, 13.15], [2.8, 10.7, 9.16], [11.57, 2.23, 1.48]], "S": [[8.68, 8.16, 6.57], [6.81, 0.32, 13.08], [4.01, 11.75, 5.2], [4.92, 5.23, 14.06], [12.6, 4.88, 2.95], [2.48, 9.58, 1.3], [10.66, 1.24, 14.21], [3.62, 7.95, 9.28], [12.61, 8.3, 10.01], [11.67, 0.32, 2.79], [8.84, 10.04, 3.43], [8.0, 6.49, 0.41], [8.5, 8.25, 10.4], [3.74, 10.96, 11.2], [0.77, 13.53, 11.73], [5.1, 8.8, 6.27], [2.58, 14.53, 5.38], [6.56, 6.97, 3.62], [11.89, 13.15, 12.68], [11.66, 10.75, 1.96], [5.77, 0.36, 4.55], [2.19, 2.81, 2.67], [2.74, 13.08, 8.71], [12.78, 13.86, 1.42], [9.21, 11.22, 11.84], [9.96, 5.29, 5.35]], "Se": [[9.85, 7.52, 11.96], [11.3, 11.03, 12.6], [0.74, 10.13, 10.37], [9.35, 1.48, 10.85], [0.13, 6.67, 13.04], [6.53, 13.22, 1.26], [8.12, 0.11, 6.7], [1.25, 12.72, 2.98], [9.58, 3.04, 2.59], [2.78, 8.42, 14.06], [5.19, 1.91, 1.43], [6.15, 3.56, 4.71], [8.12, 3.54, 13.66], [9.25, 10.32, 9.83], [8.05, 4.16, 7.95], [11.57, 8.52, 4.89], [4.32, 3.49, 12.86], [3.33, 1.7, 9.86], [11.28, 5.1, 14.02], [0.47, 11.42, 6.41], [3.35, 0.16, 13.84], [14.5, 0.88, 12.3], [7.22, 11.29, 6.66], [5.91, 9.65, 1.24], [5.38, 4.91, 9.54], [2.97, 7.01, 11.13]], "Te": [[6.03, 11.08, 10.46], [12.71, 7.33, 14.35], [0.01, 1.86, 3.28], [8.69, 8.59, 14.04], [8.97, 3.14, 5.9], [13.13, 1.16, 8.93], [5.32, 8.83, 13.51], [5.5, 2.44, 8.46], [13.21, 13.03, 9.04], [4.42, 8.24, 2.76], [0.75, 2.0, 7.49], [1.87, 9.53, 5.24], [5.53, 14.18, 7.09], [11.52, 6.88, 8.38], [7.41, 13.41, 3.65], [0.67, 4.11, 13.74], [13.46, 4.91, 8.47], [0.63, 7.12, 5.48], [1.19, 6.58, 8.31], [0.47, 12.0, 13.66], [13.45, 7.3, 2.52], [5.8, 5.95, 5.63], [5.9, 4.23, 2.21], [1.16, 1.19, 14.59], [9.77, 13.76, 8.4], [3.05, 12.3, 0.19], [13.99, 10.05, 1.6], [12.34, 3.99, 12.0], [6.28, 13.84, 9.93], [1.97, 4.92, 1.54], [10.18, 3.79, 10.18], [13.92, 3.35, 5.48], [11.63, 12.19, 6.92]]}}, "density": {"method": "The volume that VASP's r²SCAN+rVV10 gave after the learned potential's quench.", "known_error": "It was about 4% under the measured density in 32 chalcogenide glasses and films.", "g_per_cm3": 4.43}, "thermal_conductivity": {"method": "Calculated by the harmonic theory of Allen and Feldman, in r²SCAN+rVV10 without spin, by our plane-wave PAW DFT code. That relaxed the cell's atoms again at its volume, to 0.003 eV/Å, and found its force constants by perturbation theory, at 300 eV and Γ. They were interpolated to 4×4×4 wavevectors. The long-ranged forces of the Born charges are left out in this cell, and the levels there are smeared by 0.05 eV. A mode's diffusivity sums its couplings to the others by the heat flux, and we gave that sum's delta function a Gaussian's standard deviation of 0.36 meV, which is four spacings of the lower half of the modes. The modes have Bose–Einstein statistics, and the structure is frozen at every temperature. Anharmonicity, the long free paths of sound waves, any electrons' heat and a film's interfaces are left out.", "known_error": "It usually reads low, and it failed its check on changes. For about 35 chalcogenide glasses and films at room temperature, it gave a median of about 0.75 of the measured value, and 0.6 to 1.15 for eight in ten. Most bulk selenides read about 0.7, as did Ge₂Sb₂Te₅, the best-measured film, while one laboratory's films and two Te-rich glasses mostly read high. It followed the changes among bulk Ge–Ga–Se glasses, but among like tellurides it did worse than assuming none. Other temperatures are unchecked, and many such glasses soften or crystallise below 600 K.", "at_300_k_w_per_m_k": 0.135, "along_x_y_and_z_at_300_k_w_per_m_k": [0.122, 0.158, 0.124], "by_temperature_w_per_m_k": {"100 K": 0.125, "150 K": 0.131, "200 K": 0.133, "250 K": 0.134, "300 K": 0.135, "400 K": 0.135, "500 K": 0.136, "600 K": 0.136}, "notes_on_the_results": {"cautions": ["Its response to a field was very uneven, or off by over 10% by the program's estimate, so it was run again without the field."]}}, "run_times": ["r²SCAN+rVV10 relaxation, perturbation theory with a field and Allen–Feldman sums in our DFT code (101 atoms): 991 s on 16 vCPUs (AMD EPYC).", "r²SCAN+rVV10 relaxation, perturbation theory and Allen–Feldman sums in our DFT code (101 atoms): 806 s on 16 vCPUs (AMD EPYC)."]}